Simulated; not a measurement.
{"formula": "BaNd2CoS5", "space_group": "I4/mcm", "property": "lattice thermal conductivity", "of": {"temperature_K": 600}, "method": {"name": "the phonons' Boltzmann equation with three-phonon, four-phonon and isotope scattering but none by spins, and wave-like tunnelling between branches, on forces from r²SCAN", "program": "Our DFT code, phono3py 4.13 and FourPhonon 1.3, with our own scripts for the force constants", "known_error": "In our test of r²SCAN near 300 K on 7 crystals with such strongly damped phonons, it was typically a factor of 1.4 from the measured value, and mostly too low. None of those was a metal or a magnet, or held hydrogen."}, "notes": ["The conductivity is a mean over directions, for the perfect lattice as it is at 0 K, whether or not that survives to this temperature.", "The force constants were fitted to the forces in 66 randomly displaced supercells, with Born charges found by perturbation theory in our DFT code with PBEsol+U, on the crystal as relaxed in that, with a U of 3.32 eV on Co.", "The forces are those of the antiferromagnetic state that was calculated, at 0 K. Heat that the spins carry is left out, and so is their scattering of phonons. That scattering would lower the lattice's part, above all where the spins are disordered. In our test at 300 K, MnF₂, MnO and MnTe, and NiO and Fe₂O₃ with a U, came out at 0.7 to 1.4 times their measured conductivities, but Cr₂O₃ at 3.4 times.", "The strongest bonds set the cubic forces' share, which says little of a loosely held atom.", "The carriers' medians are weighted by the heat that each mode carries, and that of the free path needn't be the product of the other two. These medians follow whichever modes still carry the heat, so more scattering can raise them.", "Branches are counted from the lowest at each wavevector.", "The phonons' mesh has 490 wavevectors, and a listed mode's share of the heat is that of all its equivalent wavevectors together. The modes nearest Γ also stand for the longer waves that the mesh misses, so their shares, and those of the lowest frequencies, depend on the mesh.", "Tunnelling between branches is in the conductivity, and is left out of the shares of the heat and of the medians.", "The 4f levels of Nd, which scatter phonons and hold heat in a real crystal, are left out.", "An element's sites are numbered in the order in which the structure lists them.", "The heat capacity and the diffusivity too are the vibrations' alone.", "Wavevectors q are in the reciprocal axes of the conventional cell.", "Our tests of these vibrations against measurement had no crystal with a partly filled 4f shell in the core.", "The remaining notes are on the crystal's structure and ground state.", "Nd is calculated as trivalent, with its 4f electrons held in the core, so their moment and levels are left out. Its PAW file is pslibrary's, regenerated with an added f projector that was set by agreement with VASP.", "r²SCAN can choose the wrong magnetic order, or give one to a crystal that really has none."], "caution": "Some of these results are doubtful; see the notes after them.", "values": {"conductivity_W_per_m_K": 0.87, "conductivity_by_axis_W_per_m_K": {"a": 0.86, "b": 0.86, "c": 0.88}, "isotopically_pure_conductivity_W_per_m_K": 0.87, "conductivity_in_100_nm_grains_W_per_m_K": 0.77, "frequency_below_which_heat_is_carried_in_100_nm_grains_cm-1": {"50%": 46, "90%": 151}, "percent_of_heat_by_the_lowest_three_branches_in_100_nm_grains": 67, "lattice_thermal_diffusivity_mm2_per_s": 0.5, "isochoric_heat_capacity_MJ_per_m3_K": 1.74, "heat_carriers": {"median_free_path_nm": 8.1, "median_speed_km_per_s": 2.4, "median_lifetime_ps": 3.3, "percent_of_heat_capacity_that_carries_half_the_heat": 0.58}, "frequency_below_which_heat_is_carried_cm-1": {"50%": 41, "90%": 136}, "percent_of_heat_by_frequency_cm-1": {"0 to 20": 10, "20 to 40": 37, "40 to 60": 25, "60 to 80": 5, "80 to 100": 7, "100 to 120": 4, "120 to 140": 3, "140 to 160": 2, "160 to 180": 1, "180 to 200": 1, "over 200": 5}, "percent_of_heat_by_branch": {"1": 21, "2": 26, "3": 25, "4": 1, "5": 0, "6": 1, "7 to 54": 26}, "modes_that_carry_the_most_heat": [{"branch": 2, "at": "q = (1/7, 0, 0)", "equivalent_wavevectors": 4, "frequency_cm-1": 17, "speed_km_per_s": 2.8, "lifetime_ps": 26, "percent_of_heat": 5.5}, {"branch": 3, "at": "q = (1/7, 0, 0)", "equivalent_wavevectors": 4, "frequency_cm-1": 28, "speed_km_per_s": 4.4, "lifetime_ps": 9.1, "percent_of_heat": 4.8}, {"branch": 3, "at": "q = (0, 0, 1/5)", "equivalent_wavevectors": 2, "frequency_cm-1": 24, "speed_km_per_s": 4.7, "lifetime_ps": 21, "percent_of_heat": 4.7}, {"branch": 1, "at": "q = (1/7, 0, 1/5)", "equivalent_wavevectors": 8, "frequency_cm-1": 20, "speed_km_per_s": 2.5, "lifetime_ps": 16, "percent_of_heat": 4.2}, {"branch": 3, "at": "q = (1/7, 0, 1/5)", "equivalent_wavevectors": 8, "frequency_cm-1": 36, "speed_km_per_s": 4.4, "lifetime_ps": 4.8, "percent_of_heat": 3.9}, {"branch": 2, "at": "q = (1/7, 0, 1/5)", "equivalent_wavevectors": 8, "frequency_cm-1": 22, "speed_km_per_s": 2.7, "lifetime_ps": 11, "percent_of_heat": 3.4}, {"branch": 3, "at": "q = (1/7, 1/7, 1/5)", "equivalent_wavevectors": 8, "frequency_cm-1": 46, "speed_km_per_s": 4.2, "lifetime_ps": 3.7, "percent_of_heat": 2.5}, {"branch": 3, "at": "q = (1/7, 1/7, 0)", "equivalent_wavevectors": 4, "frequency_cm-1": 40, "speed_km_per_s": 4.4, "lifetime_ps": 5.3, "percent_of_heat": 2.2}], "heat_capacity_weighted_anharmonic_linewidth_percent_of_frequency": 7.3, "cubic_forces_at_classical_thermal_displacements_percent_of_harmonic": 26, "four_phonon_percent_of_heat_carrying_phonons_scattering": 14, "tunnelling_percent_of_conductivity": 31}, "structure": {"cell": {"a": 7.869, "c": 13.562}, "sites": [["Ba", "4a", 0, 0, 0.25], ["Nd", "8h", 0.163, 0.663, 0], ["Co", "4b", 0, 0.5, 0.25], ["S", "4c", 0, 0, 0], ["S", "16l", 0.1464, 0.6464, 0.3647]], "relaxed_in": "r²SCAN", "starting_structure": "a measured one from the Crystallography Open Database"}, "ground_state": {"method": "r²SCAN", "program": "our DFT code", "energy_above_hull_meV_per_atom": 5, "magnetic_order_without_4f_moments": "antiferromagnetic"}, "notes_on_the_results": {"notes": ["The conductivity would be 13% higher without four-phonon scattering, and unchanged in the relaxation-time approximation.", "Our own correction for the longest sound waves, which phono3py's mesh samples poorly, gives 10% of the conductivity.", "The grains' walls are taken to scatter every phonon. The conductivity in grains includes 0.27 W/(m K) of tunnelling, which was calculated again with the walls' scattering added to the modes' widths.", "Tunnelling isn't calculated again for the mean values without four-phonon scattering and with one isotope of each element, but is held at 0.27 W/(m K).", "By the fitted force constants, the lowest optical mode at Γ is 66 cm⁻¹, with 64% of its kinetic energy on Ba and 33% on Nd; and the lowest mode of the waves that double the cell, at the zone-boundary point q = (0, 0, 1), is 51 cm⁻¹, moving the atoms mostly perpendicular to c, with 69% of its kinetic energy on Nd and 22% on S (17% on S2). A mode can be low because its atoms are heavy, so these shares needn't show which atom is held most loosely.", "At 600 K its phonons are strongly damped. Heat then also shifts their frequencies, which is left out, and can change the value by a third or more.", "A separate calculation of its harmonic spectrum, by frozen waves, found no imaginary mode at its own wavevectors.", "The remaining notes are on the crystal's structure and ground state.", "Without a U, the gap in r²SCAN of a compound with moments on an open d shell can be several times too narrow."]}, "run_times": {"this_property": ["Drawing of randomly displaced supercells: 2 s on 4 vCPUs (Intel Xeon).", "Our DFT code, r²SCAN single point, 70 runs (spin-polarised): from 15 s (54 atoms, 4 k-points) to 2.7 min (90 atoms, 12 k-points) on 16 vCPUs, summing to 69 min.", "Our DFT code, PBEsol+U single point, 5 runs (18 atoms, spin-polarised): from 13 s (16 k-points, light settings) to 52 s (5×5×5 k-mesh) on 4 vCPUs (AMD EPYC), summing to 2.2 min.", "Our DFT code, PBEsol+U search for the lowest filling of the orbitals, 2 runs (18 atoms, 2×2×2 k-mesh, spin-polarised, light settings): 9 to 71 s each on 4 vCPUs (AMD EPYC).", "Our DFT code, PBEsol+U relaxation (18 atoms, 3×3×3 k-mesh, spin-polarised, 7 steps): 2.5 min on 4 vCPUs (AMD EPYC).", "Our DFT code, PBEsol+U single point with band energies, 2 runs (18 atoms, 5×5×5 k-mesh, spin-polarised): 27 s (bands at 18 k-points) and 35 s (bands at 42 k-points) on 16 vCPUs (AMD EPYC).", "Our DFT code, PBEsol+U single point with band energies (18 atoms, 5×5×5 k-mesh, bands at 5 k-points, spin-polarised): 57 s on 4 vCPUs (AMD EPYC).", "Our DFT code, PBEsol+U DFPT permittivity and Born charges with their ground state (18 atoms, 75 k-points, 144-point k-mesh for the field's response in a reduced basis, spin-polarised): 6.6 min on 16 vCPUs (AMD EPYC).", "phono3py and FourPhonon, phonon Boltzmann transport with three-phonon scattering and randomly sampled four-phonon processes, after a fit of force constants to given forces (18 atoms, 490 three-phonon q-points): 4.3 min on 16 vCPUs (AMD EPYC).", "Together these used 22 vCPU-hours."]}}